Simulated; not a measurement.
{"formula": "CaMoB4", "space_group": "P6/mmm", "property": "electric field gradients and quadrupole couplings", "method": {"name": "r²SCAN", "program": "dft", "known_error": "In our tests on 74 crystals, 83 quadrupole couplings of various elements lay typically 10% from the measured ones, and within 25% four times in five, though small ones can be far off."}, "notes": ["The gradients are for atoms at rest. Vzz is the tensor's principal value of largest size. A coupling is the size of eQVzz/h, for the isotope's tabulated quadrupole moment Q (Stone, IAEA, INDC(NDS)-0833, 2021)."], "caution": "Some of these results are doubtful; see the notes after them.", "structure": {"cell": {"a": 3.063, "c": 7.4}, "sites": [["Ca", "1a", 0, 0, 0], ["Mo", "1b", 0, 0, 0.5], ["B", "4h", "1/3", "2/3", 0.278]], "relaxed_in": "r²SCAN", "starting_structure": "a calculated one from the Open Quantum Materials Database"}, "values": {"sites": {"Ca": {"Vzz_1e21_V_per_m2": -2.59, "asymmetry": 0.0, "isotope": "43Ca", "quadrupole_coupling_size_MHz": 2.56, "highest_NQR_line_MHz": 0.548}, "Mo": {"Vzz_1e21_V_per_m2": -1.73, "asymmetry": 0.0, "isotope": "95Mo", "quadrupole_coupling_size_MHz": 0.921, "highest_NQR_line_MHz": 0.276}, "B": {"Vzz_1e21_V_per_m2": 0.37, "asymmetry": 0.0, "Vzz_axis": "along c", "isotope": "11B", "quadrupole_coupling_size_MHz": 0.367, "highest_NQR_line_MHz": 0.183}}}, "ground_state": {"method": "r²SCAN", "program": "dft", "energy_above_hull_meV_per_atom": 75, "magnetic_order": "none"}, "notes_on_the_results": {"notes": ["By Löwdin's projections, B's p orbital along the axis of Vzz holds 0.88 electrons, and the two across it 0.84 each on average. These counts move charge from anions to cations, so they compare only between sites with like neighbours, and to about 0.03 electron. In our tests an imbalance of under 0.2 electron followed the gradient poorly.", "At Ca and Mo, a coarser mesh of k-points may change the gradient by up to a quarter, or by 0.04 × 10²¹ V/m² where it is small."]}, "run_times": {"this_property": ["r²SCAN single point with electric field gradients, 2 runs (6 atoms): 9 s (3,969 k-points) and 15 s (8,019 k-points) on 4 vCPUs (AMD EPYC).", "r²SCAN single point (6 atoms, 1,792 k-points): 7 s on 4 vCPUs (AMD EPYC).", "Together these used 2.1 vCPU-minutes."]}}